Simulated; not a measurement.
{"formula": "K5NpO4(O2)2", "space_group": "I-4", "property": "band gap", "method": {"name": "HSE06, without phonons or spin–orbit coupling, but for the values that name the coupling", "program": "dft", "known_error": "In our three tests on gaps that end in an empty f level, HSE06 without spin–orbit coupling lay 0 to 1.1 eV above the measured optical gap."}, "notes": ["The change that spin–orbit coupling makes to the gap is from HSE06 made self-consistent with it.", "Coordinates of k are in the reciprocal axes of the conventional cell."], "values": {"band_gap_eV": 2.76, "gap_type": "indirect, but nearly direct", "valence_top_at": "zone-boundary point k = (0.5, 0, 0.5)", "conduction_bottom_at": "zone-boundary point k = (0, 0, 1)", "least_direct_gap_eV": 2.77, "least_direct_gap_at": "zone-boundary point k = (0.5, 0, 0.5)", "band_gap_with_spin_orbit_eV": 2.45, "gap_type_with_spin_orbit": "direct, or nearly so", "least_direct_gap_with_spin_orbit_eV": 2.45}, "structure": {"cell": {"a": 7.572, "c": 8.038}, "sites": [["K", "2a", 0, 0, 0], ["K", "8g", 0.0995, 0.2229, 0.6466], ["Np", "2c", 0, 0.5, 0.25], ["O", "8g", 0.0313, 0.4094, 0.9716], ["O", "8g", 0.0755, 0.25, 0.2722]], "relaxed_in": "r²SCAN", "starting_structure": "a calculated one from the Alexandria database"}, "ground_state": {"method": "r²SCAN", "program": "dft", "energy_above_hull_meV_per_atom": 61, "band_gap_eV": 1.41, "band_gap_with_spin_orbit_eV": 1.19, "magnetic_order": "none"}, "run_times": {"this_property": ["HSE06 single point (14 atoms, 4×4×4 k-mesh): 1.9 min on 16 vCPUs (Intel Xeon).", "HSE06 single point with band energies (14 atoms, 16 k-points, bands at 3 k-points): 91 s on 16 vCPUs (Intel Xeon).", "HSE06+SOC single point with band energies (14 atoms, 16 k-points, bands at 3 k-points): 1.7 min on 16 vCPUs (AMD EPYC).", "Together these used 82 vCPU-minutes."]}}